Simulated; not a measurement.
{"guest": "Zn", "face": "PtSi(011)", "about": "Zn in place of Pt, from the face inwards. That bears on whether it gathers at the face of a growing film of PtSi, or is buried in it. The face was cut from the crystal with a = 5.66, b = 3.63, c = 5.97 Å, with Si outermost.", "method": "Plane-wave PAW DFT in VASP 6.6.1, with its usual datasets at 450 eV. rev-vdW-DF2 made the structures, from the proposals of the learned potential PET-MAD. RPBE, BEEF-vdW and r²SCAN+rVV10 are single points on those, with all lengths scaled to each one's own lattice. The face is an ideal one, in a small cell with no other defect, and energies are electronic unless they say otherwise. The slab is Pt32Si32, 11.3 Å thick with its lowest 20 atoms held, in a cell of 0.79 nm² by 24.9 Å. Its k-mesh is 3×3 for structures and 4×4 shifted for energies, which are extrapolated from a Gaussian smearing of 0.2 eV, and have a dipole correction. The slab's runs have no spin, and each state was tested for a magnet from one start in rev-vdW-DF2. As the clean slab relaxed, an atom moved by 0.34 Å from the ideal cut. Against rev-vdW-DF2's, lengths are +0.7% in RPBE, +0.5% in BEEF-vdW, -0.5% in r²SCAN+rVV10. The guest is counted from solid Zn, and the atom that it replaces from solid Pt, which needn't be in equilibrium with this compound.", "search": "One Pt atom was replaced in each of 2 of its planes. At each site, PET-MAD relaxed 32 starts up to 1.5 Å off the site, and DFT the lowest one or two that stayed within 2.4 Å of it and left the other atoms on theirs. Any structure in which whole planes of the film had slid was set aside, even if lower, since these values are for the unfaulted film. The guest may be lower between the atoms, on top of the face, or where a neighbour has filled the site, none of which is sought here, and nor is any barrier.", "known_errors": ["Our check against measurements, mostly quoted ones, had only lone atoms in pure metals, with no halogen and only two on a lattice site. It added the interstitials' zero-point energies. For the deepest H's energy against the enthalpy of solution in the bulk, in 14 cases (H), rev-vdW-DF2 was off by a mean 0.11 eV (24% of their mean size), and by 21% in the changes between them, which met our mark. The first figure is 42% in RPBE, 52% in BEEF-vdW and 23% in r²SCAN+rVV10. For the face's state against the deepest, beside the enthalpy of segregation, in 15 cases (C, S, Si and H), rev-vdW-DF2 was off by a mean 0.29 eV (23% of their mean size), and by 56% in the changes between them, which missed our mark. The first figure is 25% in RPBE, 25% in BEEF-vdW and 30% in r²SCAN+rVV10. Those on a lattice site were off by 0.70 eV (50%) and 0.75 eV (79%), against measurements that we had marked beforehand as weak.", "In random samples, the differences between a case's states and tops moved by a mean 0.01 eV (1% of their mean size) and at most 0.10 eV, in 174 cases, with two more k-points each way in rev-vdW-DF2. Lone atoms' formation energies then moved by a mean 0.01 eV (1% of their mean size) and at most 0.14 eV, in 171 cases. The Bader charges' grid wasn't tested.", "Our DFT code, a second code with its own datasets, differed on the energies between states and tops by a mean 0.02 eV (1% of their mean size) and at most 0.14 eV, in 122 cases, and in r²SCAN+rVV10 by a mean 0.02 eV (1% of their mean size) and at most 0.15 eV, in 122 cases. It didn't repeat the formation energies.", "On lattice sites, a larger slab moved those differences in rev-vdW-DF2 by a mean 0.11 eV (13% of their mean size) and at most 0.53 eV, in 18 cases, and the formation energies by a mean 0.09 eV (5% of their mean size) and at most 0.59 eV, in 20 cases.", "Between the atoms, a larger slab moved those differences in rev-vdW-DF2 by a mean 0.08 eV (4% of their mean size) and at most 0.37 eV, in 9 cases, and the formation energies by a mean 0.05 eV (4% of their mean size) and at most 0.20 eV, in 9 cases.", "With three times the starts, on the same potential, 1 of 119 states and 1 of 15 tops were new or over 0.05 eV lower."], "sites": [{"site_under_the_outermost_atoms_Å": 1.0, "the_guest_lies": "beside or over the vacancy, rather than in it", "formation_energy_eV": {"rev-vdW-DF2": 1.37, "RPBE": 1.49, "BEEF-vdW": 1.39, "r²SCAN+rVV10": 1.57, "range": "0.20 eV, 14% of their mean size", "signs": "agree"}, "energy_over_that_at_4.0_Å_eV": {"rev-vdW-DF2": -0.67, "RPBE": -0.6, "BEEF-vdW": -0.66, "r²SCAN+rVV10": -0.66, "range": "0.07 eV, 11% of their mean size", "signs": "agree"}, "in_rev-vdW-DF2": {"move_off_the_site_Å": 1.08, "height_over_the_clean_face's_outermost_atoms_Å": -0.05, "nearest_neighbours_Å": {"Si": [2.52, 2.66, 2.69, 2.87], "Pt": [2.69, 2.78]}, "bader_charge_e": 0.36, "largest_move_of_a_film_atom_Å": 0.4, "it_and_its_neighbours_Å": "Zn 0.00 0.00 -0.05; Si 0.61 -2.44 -0.25; Si -0.15 1.84 -1.96; Si -2.45 -1.11 -0.07; Pt 2.06 1.30 -1.19; Pt -2.32 1.17 -1.04; Si 1.96 -1.01 -1.89"}}, {"site_under_the_outermost_atoms_Å": 4.0, "the_guest_lies": "in the site", "formation_energy_eV": {"rev-vdW-DF2": 2.04, "RPBE": 2.09, "BEEF-vdW": 2.04, "r²SCAN+rVV10": 2.22, "range": "0.18 eV, 9% of their mean size", "signs": "agree"}, "in_rev-vdW-DF2": {"move_off_the_site_Å": 0.24, "height_over_the_clean_face's_outermost_atoms_Å": -3.79, "nearest_neighbours_Å": {"Si": [2.5, 2.53, 2.55, 2.6, 2.63, 2.72], "Pt": [2.7, 2.78, 2.78, 3.01]}, "bader_charge_e": 0.35, "largest_move_of_a_film_atom_Å": 0.13, "it_and_its_neighbours_Å": "Zn 0.00 0.00 -3.79; Si 0.12 2.39 -3.06; Si 2.40 -0.39 -3.07; Si 1.04 -1.96 -5.05; Si 0.99 0.66 -6.09; Si -2.24 -0.44 -5.10; Pt -1.19 -2.40 -4.13; Si -0.87 -1.59 -1.76; Pt -0.74 0.79 -1.23; Pt -2.11 1.79 -4.09; Pt 2.30 1.90 -4.19"}}], "run_times": ["rev-vdW-DF2 single points on a crystal at several volumes in VASP, 3 runs (1 to 8 atoms): 353 to 790 s each on 16 vCPUs (AMD EPYC, Intel Xeon).", "RPBE single points on a crystal at several volumes in VASP, 3 runs (1 to 8 atoms): 21 to 208 s each on 16 vCPUs (AMD EPYC).", "BEEF-vdW single points on a crystal at several volumes in VASP, 3 runs (1 to 8 atoms): 263 to 862 s each on 16 vCPUs (AMD EPYC, Intel Xeon).", "r²SCAN+rVV10 single points on a crystal at several volumes in VASP, 3 runs (1 to 8 atoms): 132 to 845 s each on 16 vCPUs (AMD EPYC).", "a search with the learned potential PET-MAD, 3 runs (64 atoms): 64 to 73 s each on 16 vCPUs (AMD EPYC).", "rev-vdW-DF2 relaxation of a slab in VASP, with the learned potential PET-MAD choosing the steps, 4 runs (64 atoms): 415 to 879 s each on 16 vCPUs (AMD EPYC, Intel Xeon).", "rev-vdW-DF2 single point on a slab in VASP, with Bader's charges by critic2, 3 runs (64 atoms): 338 to 557 s each on 16 vCPUs (AMD EPYC).", "RPBE, BEEF-vdW and r²SCAN+rVV10 single points on a slab in VASP, 3 runs (64 atoms): 1,737 to 3,834 s each on 16 vCPUs (AMD EPYC, Intel Xeon).", "rev-vdW-DF2 test for spin in VASP, 3 runs (64 atoms): 1,245 to 7,627 s each on 16 vCPUs (AMD EPYC, Intel Xeon)."]}